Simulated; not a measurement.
{"formula": "Mg2SiO4", "space_group": "Cmc2_1", "property": "lattice thermal conductivity", "of": {"temperature_K": 300}, "method": {"name": "the phonons' Boltzmann equation with three-phonon, four-phonon and isotope scattering, and wave-like tunnelling between branches, on forces from r²SCAN", "program": "The DFT code, phono3py 4.13 and FourPhonon 1.3, with our own scripts for the force constants", "known_error": "In our test of r²SCAN near 300 K on 44 crystals that are bonded in three dimensions, it lay typically 13% above single crystals' measured values and 50% above polycrystals', and one in ten was off by a factor of 2."}, "notes": ["The crystal is taken as perfectly ordered, and any mixing of its elements on one kind of site, as in a solid solution, would usually lower the conductivity, and greatly if their masses differ widely.", "The conductivity is a mean over directions, for the perfect lattice as it is at 0 K, whether or not that survives to this temperature.", "The force constants were fitted to the forces in 100 randomly displaced supercells, with Born charges found by perturbation theory with r²SCAN.", "The strongest bonds set the cubic forces' share, which says little of a loosely held atom.", "The carriers' medians are weighted by the heat that each mode carries, and that of the free path needn't be the product of the other two. These medians follow whichever modes still carry the heat, so more scattering can raise them.", "The carriers' speed along a direction is only its part that way, and the figures that name no direction are of the mean.", "Branches are counted from the lowest at each wavevector.", "The phonons' mesh has 650 wavevectors, and a listed mode's share of the heat is that of all its equivalent wavevectors together. The modes nearest Γ also stand for the longer waves that the mesh misses, so their shares, and those of the lowest frequencies, depend on the mesh.", "Tunnelling between branches is in the conductivity, and is left out of the shares of the heat and of the medians.", "The grains' walls are taken to scatter every phonon. The values by axis within one grain have the bulk crystal's tunnelling.", "An element's sites are numbered in the order in which the structure lists them.", "Wavevectors q are in the reciprocal axes of the conventional cell.", "The remaining notes are on the crystal's structure and ground state.", "The gap in r²SCAN is typically 20 to 30% too narrow, by our tests."], "structure": {"cell": {"a": 2.765, "b": 9.376, "c": 9.366}, "sites": [["Mg", "4a", 0, 0.1091, 0], ["Mg", "4a", 0, 0.3613, 0.169], ["Si", "4a", 0, 0.373, 0.8143], ["O", "4a", 0, 0.0061, 0.253], ["O", "4a", 0, 0.2477, 0.361], ["O", "4a", 0, 0.2946, 0.642], ["O", "4a", 0, 0.4548, 0.9776]], "relaxed_in": "r²SCAN", "starting_structure": "a calculated one from the Materials Project"}, "values": {"conductivity_W_per_m_K": 9.9, "conductivity_by_axis_W_per_m_K": {"a": 14, "b": 6.8, "c": 9.0}, "isotopically_pure_conductivity_W_per_m_K": 10, "conductivity_in_100_nm_grains_W_per_m_K": 7.4, "conductivity_by_axis_within_one_100_nm_grain_W_per_m_K": {"a": 12, "b": 4.6, "c": 5.7}, "frequency_below_which_heat_is_carried_in_100_nm_grains_cm-1": {"50%": 156, "90%": 399}, "percent_of_heat_by_the_lowest_three_branches_in_100_nm_grains": 45, "lattice_thermal_diffusivity_mm2_per_s": 3.1, "isochoric_heat_capacity_MJ_per_m3_K": 3.21, "heat_carriers": {"median_free_path_nm": 19, "median_speed_km_per_s": 5.4, "median_lifetime_ps": 3.2, "percent_of_heat_capacity_that_carries_half_the_heat": 0.92}, "heat_carriers_along_the_best_direction": {"median_speed_km_per_s": 4.0, "median_lifetime_ps": 1.4, "percent_of_heat_capacity_that_carries_half_the_heat": 2.0}, "heat_carriers_along_the_worst_direction": {"median_speed_km_per_s": 4.0, "median_lifetime_ps": 8.1, "percent_of_heat_capacity_that_carries_half_the_heat": 0.15}, "frequency_below_which_heat_is_carried_cm-1": {"50%": 121, "90%": 357}, "percent_of_heat_by_frequency_cm-1": {"0 to 50": 8, "50 to 100": 26, "100 to 150": 26, "150 to 200": 8, "200 to 250": 10, "250 to 300": 6, "300 to 350": 6, "350 to 400": 3, "400 to 450": 2, "450 to 500": 2, "over 500": 4}, "percent_of_heat_by_branch": {"1": 12, "2": 25, "3": 19, "4": 9, "5": 8, "6": 4, "7 to 42": 25}, "modes_that_carry_the_most_heat": [{"branch": 3, "at": "q = (0, 0, 1/5)", "equivalent_wavevectors": 2, "frequency_cm-1": 71, "speed_km_per_s": 9.8, "lifetime_ps": 29, "percent_of_heat": 5.2}, {"branch": 4, "at": "q = (0, 1/5, 1/5)", "equivalent_wavevectors": 4, "frequency_cm-1": 101, "speed_km_per_s": 9.8, "lifetime_ps": 10, "percent_of_heat": 3.3}, {"branch": 2, "at": "q = (0, 1/5, 1/5)", "equivalent_wavevectors": 4, "frequency_cm-1": 57, "speed_km_per_s": 5.4, "lifetime_ps": 29, "percent_of_heat": 2.9}, {"branch": 2, "at": "q = (0, 1/5, 0)", "equivalent_wavevectors": 2, "frequency_cm-1": 44, "speed_km_per_s": 6.1, "lifetime_ps": 36, "percent_of_heat": 2.5}, {"branch": 2, "at": "q = (1/13, 1/5, 1/5)", "equivalent_wavevectors": 8, "frequency_cm-1": 93, "speed_km_per_s": 6.6, "lifetime_ps": 8.2, "percent_of_heat": 2.4}, {"branch": 2, "at": "q = (0, 0, 1/5)", "equivalent_wavevectors": 2, "frequency_cm-1": 44, "speed_km_per_s": 6.1, "lifetime_ps": 34, "percent_of_heat": 2.3}, {"branch": 2, "at": "q = (1/13, 1/5, 0)", "equivalent_wavevectors": 4, "frequency_cm-1": 71, "speed_km_per_s": 7.7, "lifetime_ps": 8.9, "percent_of_heat": 2.1}, {"branch": 3, "at": "q = (0, 1/5, 0)", "equivalent_wavevectors": 2, "frequency_cm-1": 67, "speed_km_per_s": 9.2, "lifetime_ps": 13, "percent_of_heat": 2.0}], "heat_capacity_weighted_anharmonic_linewidth_percent_of_frequency": 2.3, "cubic_forces_at_classical_thermal_displacements_percent_of_harmonic": 11, "four_phonon_percent_of_heat_carrying_phonons_scattering": 9, "tunnelling_percent_of_conductivity": 8}, "measured": ["Measured on Mg2SiO4 (forsterite, Pnma): thermal conductivity 3.3 W/(m K) (ceramic).", "Measured on Mg2SiO4 (forsterite, Pnma): thermal conductivity 3.46 W/(m K) (ceramic).", "Measured on Mg2SiO4 (Pnma): thermal conductivity 0.034 W/(cm K) (ceramic, 298 K, sintered, bulk density 2.8 g/cm3).", "Measured on Mg2SiO4 (forsterite, Pnma): thermal conductivity 3 W/(m K) (ceramic, approximate typical value)."], "ground_state": {"method": "r²SCAN", "program": "dft", "energy_above_hull_meV_per_atom": 208, "magnetic_order": "none"}, "notes_on_the_results": {"notes": ["The conductivity would be 10% higher without four-phonon scattering, and unchanged in the relaxation-time approximation.", "Our own correction for the longest sound waves, which phono3py's mesh samples poorly, gives 12% of the conductivity.", "Tunnelling isn't calculated again for the mean values without four-phonon scattering, with one isotope of each element and in grains, but is held at 0.82 W/(m K).", "By the fitted force constants, the lowest optical mode at Γ is 104 cm⁻¹, moving the atoms mostly along a, with 46% of its kinetic energy on O (20% on O2 and 14% on O3), 30% on Si and 24% on Mg (24% on Mg2); and the lowest mode of the waves that double the cell, at q = (0, 0, 1/2), is 70 cm⁻¹, moving the atoms mostly along a, with 45% of its kinetic energy on O (14% on O2 and 12% on O3), 32% on Mg (20% on Mg2 and 12% on Mg1) and 23% on Si.", "A separate calculation of its harmonic spectrum, by frozen waves, found no imaginary mode at its own wavevectors.", "The remaining notes are on the crystal's structure and ground state.", "The crystal lies 208 meV per atom above another structure of this formula, a measured one (COD 9014297) in space group Pnma."]}, "run_times": {"this_property": ["Drawing of randomly displaced supercells: 2 s on 4 vCPUs (AMD EPYC).", "r²SCAN single point, 62 runs: from 8 s (56 atoms, 12 k-points) to 18 s (70 atoms, 10 k-points) on 16 vCPUs, summing to 12 min.", "r²SCAN single point, 42 runs: from 12 s (42 atoms, 2×2×2 k-mesh) to 34 s (70 atoms, 6 k-points) on 4 vCPUs (AMD EPYC), summing to 15 min.", "r²SCAN DFPT permittivity and Born charges with their ground state (14 atoms, 80 k-points, further k-points of its own for the field's response): 10 s on 16 vCPUs (AMD EPYC).", "phono3py and FourPhonon, phonon Boltzmann transport with three-phonon scattering and randomly sampled four-phonon processes, after a fit of force constants to given forces (14 atoms, 650 three-phonon q-points): 5.6 min on 16 vCPUs (AMD EPYC).", "Together these used 5.6 vCPU-hours."]}}